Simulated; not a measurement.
{"formula": "ZrTi2NiIr2Al3", "space_group": "Amm2", "property": "electric field gradients and quadrupole couplings", "method": {"name": "r²SCAN", "program": "our DFT code", "known_error": "These runs use's own PAW data, which differ from the ground state's."}, "notes": ["The gradients are for atoms at rest. Vzz is the tensor's principal value of largest size. A coupling is the size of eQVzz/h, for the isotope's tabulated quadrupole moment Q (Stone, IAEA, INDC(NDS)-0833, 2021). A site's number counts its element's sites in the structure's order.", "Spin–orbit coupling is left out, which can move the gradients at and beside Ir. In our tests it moved some heavy elements' by next to nothing, and Bi's in Bi₂Se₃ by over half."], "caution": "Some of these results are doubtful; see the notes after them.", "structure": {"cell": {"a": 3.108, "b": 12.526, "c": 7.128}, "sites": [["Zr", "2a", 0, 0, 0], ["Ti", "4d", 0, 0.1962, 0.4072], ["Ni", "2a", 0, 0, 0.6081], ["Ir", "4e", 0.5, 0.1713, 0.1084], ["Al", "2b", 0.5, 0, 0.3526], ["Al", "4e", 0.5, 0.1331, 0.7301]], "relaxed_in": "r²SCAN", "starting_structure": "a calculated one from the Open Quantum Materials Database"}, "values": {"sites": {"Zr": {"Vzz_1e21_V_per_m2": 6.03, "asymmetry": 0.65, "isotope": "91Zr", "quadrupole_coupling_size_MHz": 25.7, "highest_NQR_line_MHz": 7.2}, "Ti": {"Vzz_1e21_V_per_m2": 3.73, "asymmetry": 0.31, "isotope": "49Ti", "quadrupole_coupling_size_MHz": 22.2, "highest_NQR_line_MHz": 4.72}, "Ni": {"Vzz_1e21_V_per_m2": 2.51, "asymmetry": 0.09, "isotope": "61Ni", "quadrupole_coupling_size_MHz": 9.85, "highest_NQR_line_MHz": 4.93}, "Ir": {"Vzz_1e21_V_per_m2": 34.2, "asymmetry": 0.11, "Vzz_axis": "along a", "isotope": "191Ir", "quadrupole_coupling_size_MHz": 675, "highest_NQR_line_MHz": 338}, "Al1": {"Vzz_1e21_V_per_m2": 0.9, "asymmetry": 0.84, "isotope": "27Al", "quadrupole_coupling_size_MHz": 3.21, "highest_NQR_line_MHz": 0.871}, "Al2": {"Vzz_1e21_V_per_m2": 1.58, "asymmetry": 0.79, "isotope": "27Al", "quadrupole_coupling_size_MHz": 5.61, "highest_NQR_line_MHz": 1.54}}}, "ground_state": {"method": "r²SCAN", "program": "our DFT code", "energy_above_hull_meV_per_atom": 52, "magnetic_order": "none"}, "notes_on_the_results": {"notes": ["By Löwdin's projections in our DFT code, Ir's d orbitals hold 7.99 electrons, and dxy + dx²−y² − (dxz + dyz)/2 − dz² is +0.11, with z along the axis of Vzz. These counts move charge from anions to cations, so they compare only between sites with like neighbours, and to about 0.03 electron. A positive imbalance makes Vzz more positive, but uneven p orbitals, which aren't counted, often outweigh it.", "The gradient at Ir is less sure than the known error says.", "The gradient at Ni is less sure than the known error says. In our repeats of gradients over 0.3 × 10²¹ V/m² that passed our other checks, our DFT code's and VASP's sizes differed by over a quarter at 17 of 48 sites of Ni, against 4% of the sites of most other elements.", "At Zr, Ti, Ni, Al1 and Al2, a coarser mesh of k-points may change the gradient by up to a quarter, or by 0.04 × 10²¹ V/m² where it is small.", "Where the asymmetry is near 1, Vzz's sign and axis say little."]}, "run_times": {"this_property": ["Our DFT code, r²SCAN single point with electric field gradients (9 atoms, 2,880 k-points): 4.2 min on 4 vCPUs (Intel Xeon).", "Our DFT code, r²SCAN single point with electric field gradients on a coarser k-mesh as a check (9 atoms, 1,320 k-points): 1.8 min on 4 vCPUs (Intel Xeon).", "Our DFT code, r²SCAN single point (9 atoms, 660 k-points): 33 s on 4 vCPUs (AMD EPYC).", "Together these used 27 vCPU-minutes."]}}